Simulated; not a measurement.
{"formula": "WFe2Be", "space_group": "Fm-3m", "property": "optical response and colour of a metal", "method": {"name": "r²SCAN", "program": "dft", "known_error": "In our tests on 21 metals, its reflectance near 633 nm missed the measured one by 4 percentage points in the median, but by 19 to 28 in copper, TiN and AuAl₂, and in an earlier test by 38 in VN."}, "notes": ["The spectrum is that of independent particles, without local fields or spin–orbit coupling. The free electrons' damping isn't calculated, but taken as 0.1 eV. The transitions between bands are smeared by 0.1 eV, and their lifetimes, which would smooth peaks and dips, are left out.", "A reflectance is a flat surface's at normal incidence, and the colour is that of its mirror reflection in daylight. They and ε are means over polarisations. The film is free-standing and has that mean ε, and the sunlight is AM1.5G. The sphere is far smaller than the wavelength, and a value for a range is a mean over photon energy. The dip is the lowest clear local minimum from 390 to 750 nm, and its place is only rough.", "These are the figures of the magnetic order that is given, and can change much with that order. The plasma energy and colour can be far off if the moments are false. Its magnetic order, with its orbitals, has less symmetry than the structure, and so adds to any difference between polarisations. Domains, or warmth, would average that part out.", "The lowest plasmon is taken as the first energy at which ε₁ rises through zero with an ε₂ under 2, or under 5 if that zero is sharp. The strongest peak of energy loss can lie far higher. Over 8 eV ε₁ often grazes zero, so the plasmon can be many eV wide, and another zero could have counted. Its energy hasn't been tested against measurement.", "The remaining notes are on the crystal's structure and ground state.", "r²SCAN puts the magnetic metals Cr, Fe and Co too low in energy beside many of their compounds, so one that has been made can seem unstable, most of all where that element is among its competing phases.", "r²SCAN can give a metal moments that are too large, or that the real one lacks, and can choose the wrong order."], "caution": "The crystal's structure or ground state is in some doubt; see the notes after the results.", "values": {"unscreened_plasma_energy_of_free_electrons_eV": 3.22, "polarisation_of_plasmon_and_onset": "in the direction in which the crystal conducts best", "lowest_plasmon_eV": 17.81, "interband_onset_eV": null, "reflectance_percent": {"450 nm": 51, "550 nm": 54, "633 nm": 55, "650 nm": 55}, "permittivity_at_633_nm": {"ε1": 9.1, "ε2": 27}, "dip_in_reflectance": {"wavelength_nm": 460, "reflectance_percent": 51}, "interband_ε2": {"0.5 eV": 64, "0.75 eV": 39, "1 eV": 33, "1.25 eV": 32, "1.5 eV": 26, "2 eV": 27, "3 eV": 27, "5 eV": 9.7}, "colour_CIELAB": {"L*": 78, "a*": 0, "b*": 2, "C*": 2}, "sunlight_absorbed_by_an_opaque_piece_percent": 43, "daylight_through_a_10_nm_film_percent": 18, "width_of_hyperbolic_range_eV": null, "absorption_of_a_small_sphere_in_water_um2_per_um3": {"400 to 700 nm": 8.8, "700 to 1350 nm": 4.0}, "mean_interband_ε2_from_800_to_2500_nm": 36}, "structure": {"cell": {"a": 5.724}, "sites": [["W", "4a", 0, 0, 0], ["Fe", "8c", 0.25, 0.25, 0.25], ["Be", "4b", 0.5, 0.5, 0.5]], "relaxed_in": "r²SCAN", "starting_structure": "a calculated one from the Alexandria database"}, "ground_state": {"method": "r²SCAN", "program": "dft", "energy_above_hull_meV_per_atom": 225, "magnetic_order": "antiferromagnetic", "kind_of_order_is_decided_in_this_method": false}, "notes_on_the_results": {"notes": ["The free electrons' plasma energy is 3.22 eV (3.7 along a, 3.7 along b and 2.1 along c). The plasmon is given for light polarised in the direction in which the crystal conducts best. That polarisation's ε₁ first rises through zero at 0.88 eV, but with an ε₂ of 34 that is too damped to count as a plasmon. The lowest zero that is sharp, or has little loss, is the plasmon at 17.81 eV.", "Up to 8 eV, the mean ε₂ of the transitions between bands has a local peak of 28 at 3.3 eV. For light polarised in the direction in which the crystal conducts best, the ε₂ of the transitions between bands is already over 1 at 0.3 eV, the lowest energy that is looked at, so no onset is given. A clear window, in which it stays under 1 just above the plasmon, is looked for only where the plasmon lies under 5 eV.", "At 633 nm, depending on the polarisation, the reflectance runs from 52 to 56%, a contrast of 5 points by the unrounded values.", "The absorption of a small sphere of it in water has no strong, clear peak between 0.5 and 5 eV, but rises to 49 μm² per μm³ by 5 eV. The sphere's plasmon needs ε₁ near −3.5 and a small ε₂.", "From 0.3 eV, the lowest energy that is looked at, to 0.88 eV, ε₁ is negative for one polarisation and positive for another, and that is the widest of several such stretches. But to count as hyperbolic it has to be larger in size than ε₂ in both, and no such range is 0.05 eV wide. Within that stretch it comes nearest at 0.60 eV, where ε is −28 + 65i along b and 28 + 38i along c.", "The order of its spins splits polarisations that the structure makes alike, so its contrast between polarisations and any hyperbolic range may owe something to that order, and aren't given as values.", "The remaining notes are on the crystal's structure and ground state.", "The magnetic order is undecided, since the lowest states are too close to rank with confidence.", "In its magnetic order, a distortion strains the crystal by up to 1.0%, which is averaged out in the structure that is given."]}, "run_times": {"this_property": ["r²SCAN single point with independent-particle optics (8 atoms, 864 k-points, 61 empty bands, spin-polarised): 33 min on 4 vCPUs (Intel Xeon)."]}}